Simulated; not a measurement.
{"formula": "TaFeCoSn", "space_group": "F-43m", "property": "magnetic ground state among collinear orders", "method": {"name": "r²SCAN", "program": "dft", "known_error": "On metals of V to Ni other than oxides and halides in our tests, it told rightly whether a magnet has a net moment or is an antiferromagnet in 82 of 96, made strong magnets' net moments 14% too large on average, and gave moments to 13 of 22 that have no magnetic order. Its competing phases and elements may have used any of our builds. Put on one zero, their energies agreed within 0.13 meV per atom in nine of ten, but about one magnetic run in fifty ended in another state."}, "notes": ["The moments are spins alone, and a site's is that within a sphere whose radius is about 0.4 of its atom's shortest bond.", "The values with spin–orbit coupling rest on a further run, with no atom moved and the spins started along c. All the others leave it out.", "The polarisation is averaged over about 0.1 eV.", "Moments that are too large can reverse the polarisation's sign, as they do in iron.", "r²SCAN puts the magnetic metals Cr, Fe and Co too low in energy beside many of their compounds, so one that has been made can seem unstable, most of all where that element is among its competing phases. r²SCAN puts grey tin, the reference for Sn, about 0.1 eV per atom too far below white tin, the metal (against the real difference in Mehl et al., arXiv:2010.07168). So a metal's formation energy can be about 0.1 eV too high for each Sn atom, as our fit to measured intermetallics also finds, with a wide scatter. That changes its energy above the hull only where elemental Sn is a competing phase.", "In our tests r²SCAN made most magnetic metals' net moments too large, a few by over half. A weak moment can be several times too large, and even a large one may not be real."], "caution": "Some of these results are doubtful; see the notes after them.", "values": {"magnetic_order": "ferromagnetic", "kind_of_order_is_decided_in_this_method": true, "net_moment_μB_per_formula_unit": 2.01, "magnetisation_T": 0.41, "site_moments_μB": {"Ta": -0.18, "Fe": 1.32, "Co": 1.17}, "spin_polarisation_at_fermi_level_percent": 78, "with_spin_orbit": {"sizes_of_spin_moments_μB": {"Ta": 0.18, "Fe": 1.32, "Co": 1.16}, "net_spin_moment_μB_per_formula_unit": 2.01}, "without_it_on_the_same_k_points": {"sizes_of_spin_moments_μB": {"Ta": 0.18, "Fe": 1.32, "Co": 1.17}, "net_spin_moment_μB_per_formula_unit": 2.01}, "list_of_orders": [{"order": "parallel spins", "energy_meV_per_magnetic_atom": 0}, {"order": "spins opposed in 1/6 of the Co–Fe pairs at 3.06 Å (1.6 μB on Fe)", "energy_meV_per_magnetic_atom": 23}, {"order": "spins opposed in 1/3 of the Co–Fe pairs at 3.06 Å (1.9 μB on Fe and 0.5 to 1.3 μB on Co)", "energy_meV_per_magnetic_atom": 67}, {"order": "spins opposed in 1/3 of the Co–Fe pairs at 3.06 Å (1.9 μB on Fe)", "energy_meV_per_magnetic_atom": 68}]}, "structure": {"cell": {"a": 6.125}, "sites": [["Ta", "4a", 0, 0, 0], ["Fe", "4c", 0.25, 0.25, 0.25], ["Co", "4d", 0.75, 0.75, 0.75], ["Sn", "4b", 0.5, 0.5, 0.5]], "relaxed_in": "r²SCAN", "starting_structure": "a calculated one from the Open Quantum Materials Database"}, "ground_state": {"method": "r²SCAN", "program": "dft", "energy_above_hull_meV_per_atom": 114}, "notes_on_the_results": {"notes": ["By their coarse meshes of k-points, the list's energies can be several meV off.", "This is the lowest state found from 15 collinear starts. The list's distances and energies, per Fe or Co atom, are from rougher runs with fewer k-points, on the structure relaxed from parallel spins. With the two compared states relaxed and with the full k-points, the best other state lies 18.6 meV per Fe or Co atom higher. The best other state turns over less often than the simplest orders do, as with two layers up and two down, or unevenly, as with one spin in four. Against parallel spins, the lowest of the simplest lies at +63 meV per Fe or Co atom with the full k-points. The list leaves out further states, from +79 up.", "The minority spin has a gap of 0.68 eV, with the Fermi level within 0.05 eV of its lower edge."]}}